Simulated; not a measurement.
{"formula": "Sc3Rh2In4", "space_group": "P-6", "property": "relaxed structure and formation energy", "method": {"name": "r²SCAN", "program": "dft", "known_error": "On alloys and other crystals with few anions or none in our tests, it missed measured formation enthalpies by 0.05 eV per atom and volumes by 1.5% on average. Its competing phases and elements may have used any of our builds. Put on one zero, their energies agreed within 0.13 meV per atom in nine of ten, but about one magnetic run in fifty ended in another state."}, "notes": ["A learned potential took the relaxation's first steps, and DFT finished it. No distortion of lower symmetry was looked for, except any that an order of spins or orbitals brings, so the crystal may be unstable against one.", "The hull is built from a list of measured and predicted phases of these elements, in the same method. Most of those were relaxed by a learned potential and then loosely by DFT, which in a few left the potential's cell as it was.", "In our tests the cohesive energies of 22 transition metals missed by 0.4 eV per atom on average, and a compound carries its elements' errors in proportion.", "The states at the Fermi level are averaged over about 0.1 eV.", "A label such as Rh1 counts that element's sites, in the structure's order.", "The formation energy is relative to hcp Sc (ferromagnetic in r²SCAN, unlike the real metal; the moments lower that metal by about 40 meV per Sc atom), fcc Rh and tetragonal In.", "Our list of phases has no other structure of this formula, so none was compared."], "structure": {"cell": {"a": 7.804, "c": 3.411}, "sites": [["Sc", "3j", 0.0409, 0.4089, 0], ["Rh", "1a", 0, 0, 0], ["Rh", "1d", "1/3", "2/3", 0.5], ["In", "1f", "2/3", "1/3", 0.5], ["In", "3k", 0.2718, 0.2685, 0.5]], "relaxed_in": "r²SCAN", "before_relaxation": {"source": "a guess, made by putting other elements into another crystal's structure, and relaxing or resizing it with learned potentials", "space_group": "P-6", "cell": {"a": 7.784, "c": 3.437}, "sites": [["Sc", "3j", 0.0434, 0.4129, 0], ["Rh", "1a", 0, 0, 0], ["Rh", "1d", "1/3", "2/3", 0.5], ["In", "1f", "2/3", "1/3", 0.5], ["In", "3k", 0.2703, 0.2661, 0.5]]}}, "values": {"formation_energy_eV_per_atom": -0.727, "energy_above_hull_meV_per_atom": 0, "cohesive_energy_eV_per_atom": 4.34, "band_gap_eV": 0.0, "states_at_fermi_level_per_eV_per_atom": 0.45, "unenhanced_sommerfeld_coefficient_mJ_per_K2_per_mol_of_atoms": 1.06, "density_g_per_cm3": 7.38, "volume_Å3_per_atom": 19.99, "magnetic_order": "none", "dimensions_of_bonding": 3, "is_polar": false, "nearest_neighbours_Å": {"Rh–In": 2.71, "Sc–Rh": 2.75, "In–In": 2.86}, "neighbours": {"Sc": "3 Rh (2 at 2.75 and 1 at 3.04 Å), 8 In at 3.05 to 3.33 Å and 2 Sc at 3.41 Å", "Rh1": "6 In at 2.71 Å and 3 Sc at 3.04 Å", "Rh2": "6 Sc at 2.75 Å and 3 In at 2.90 Å", "In1": "5 In (3 at 2.86 and 2 at 3.41 Å) and 6 Sc at 3.17 Å", "In2": "3 Rh (2 at 2.71 and 1 at 2.90 Å), 3 In (1 at 2.86 and 2 at 3.41 Å) and 6 Sc (2 at 3.05, 2 at 3.18 and 2 at 3.33 Å)"}, "shortest_distances_of_other_pairs_Å": {"Rh–Rh": 3.41}, "lowest_mixture_of_other_formulas": [{"formula": "Sc5Rh2In4", "space_group": "Pbam", "share_of_atoms": 0.556, "formation_energy_eV_per_atom": -0.769, "structure_is_from": "the Materials Project"}, {"formula": "ScRhIn5", "space_group": "P4/mmm", "share_of_atoms": 0.283, "formation_energy_eV_per_atom": -0.459, "structure_is_by_analogy": true}, {"formula": "ScRh2In", "space_group": "Fm-3m", "share_of_atoms": 0.162, "formation_energy_eV_per_atom": -0.926, "structure_is_from": "the Materials Project"}], "energy_above_that_mixture_meV_per_atom": -20}, "notes_on_the_results": {"notes": ["The relaxed crystal is itself among the listed phases, one built by analogy with a form of Dy₃Co₂In₄.", "No lower state came from starting with parallel or opposed spins."]}, "run_times": {"relaxation_and_ground_state": ["The learned potential PET-MAD, first guess at the structure, which DFT may not use (9 atoms): 14 s on 4 vCPUs (AMD EPYC).", "r²SCAN single point, 7 runs (9 atoms): from 10 s (250 k-points, light settings) to 22 s (250 k-points, spin-polarised, light settings) on 4 vCPUs (AMD EPYC), summing to 2.0 min.", "r²SCAN single point, 3 runs (18 atoms, spin-polarised, light settings): from 13 s (5×5×5 k-mesh) to 45 s (180 k-points) on 16 vCPUs (AMD EPYC), summing to 93 s.", "r²SCAN relaxation (9 atoms, 275 k-points, 5 steps): 9 s on 16 vCPUs (AMD EPYC).", "r²SCAN single point with band energies (9 atoms, 300 k-points, bands at 166 k-points): 11 s on 16 vCPUs (AMD EPYC).", "Together these used 39 vCPU-minutes."]}}